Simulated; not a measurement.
{"formula": "CaLaPt2As2", "space_group": "P-3m1", "property": "orbital make-up of the electronic states", "method": {"name": "r²SCAN, with Löwdin's projections of the states", "program": "our DFT code", "known_error": "In our tests on 61 crystals, our DFT code and VASP agreed within 0.05 eV on a centre and 1 point on a share nine times in ten, but another choice of orbitals often changes a share by 10 to 60% of itself, and typically moves a centre by 0.1 eV, or by 0.3 for an early metal's d and 0.7 for a metal's p."}, "notes": ["Our DFT code projects the states on free atoms' orbitals, made orthogonal by Löwdin's method, and our own script averages over energy, so counts and shares are approximate.", "A shell's centre is the mean energy of the middle 80% of its filled states, over all its element's atoms, and its marks are the means around their 10% and 90% points. Its count includes its share of the bonds, so a formally empty shell has one too.", "Energies are from the Fermi level, and states are counted down to −12 eV, or −17 for La 5d, As 4s and As 4p. A shell may have gaps between its marks, so its centre is a mean and needn't be a level. Weight in a distant band can pull a mark far out, and the centre too.", "Densities of states are of both spins, and are converged to about 5%, except beside narrow peaks and in dips. Those at the Fermi level are averaged over about 0.1 eV, so beside a steep edge they take in its tail.", "The rest of the states lies in shells that aren't named, such as most elements' outer s, or in no orbital, as between the atoms. Most metals' empty p shells aren't projected on, so their neighbours' counts and shares take in part of that weight.", "The empty d shell of Ca is projected on for the shares, and not for the counts.", "The d shells of Ca and La are wide enough to take in part of the neighbours' states, so their weight in the filled states and at the Fermi level can be too high.", "The f shell of La is empty in the free atom, so its count is mixed in from other states, and its weight in the filled states and at the Fermi level depends much on the projection.", "These states are calculated without spin–orbit coupling, which would split Pt 5d."], "values": {"filled_shells": {"La 5d": {"electrons_per_atom": 2.0, "centre_eV": -2.89, "lower_mark_eV": null, "upper_mark_eV": -0.5}, "La 4f": {"electrons_per_atom": 0.2, "centre_eV": -1.82, "lower_mark_eV": -4.9, "upper_mark_eV": -0.3}, "Pt 5d": {"electrons_per_atom": 9.1, "centre_eV": -3.19, "lower_mark_eV": -5.0, "upper_mark_eV": -1.3}, "As 4s": {"electrons_per_atom": 1.6, "centre_eV": -11.37, "lower_mark_eV": -11.8, "upper_mark_eV": -6.5}, "As 4p": {"electrons_per_atom": 3.9, "centre_eV": -3.3, "lower_mark_eV": -5.7, "upper_mark_eV": -0.5}}, "states_at_the_fermi_level_per_eV_per_atom": 0.22, "mean_states_per_eV_per_atom_in_ranges_from_the_fermi_level": {"−1.5 to 0 eV": 0.67, "−0.3 to 0 eV": 0.41, "0 to 0.3 eV": 0.19, "0 to 1.5 eV": 0.28}, "shares_at_the_fermi_level_percent": {"As 4p": 35, "Pt 5d": 30, "La 5d": 12, "Ca 3d": 8, "La 4f": 3, "As 4s": 3, "the rest": 9}, "states_at_the_fermi_level_per_eV_per_atom_of_its_element": {"Ca 3d": 0.1, "La 5d": 0.16, "La 4f": 0.043, "Pt 5d": 0.2, "As 4s": 0.018, "As 4p": 0.23}}, "structure": {"cell": {"a": 4.289, "c": 8.279}, "sites": [["Ca", "1a", 0, 0, 0], ["La", "1b", 0, 0, 0.5], ["Pt", "2d", "1/3", "2/3", 0.2434], ["As", "2d", "1/3", "2/3", 0.7502]], "relaxed_in": "r²SCAN", "starting_structure": "a calculated one from the Alexandria database"}, "ground_state": {"method": "r²SCAN", "program": "our DFT code", "energy_above_hull_meV_per_atom": 1, "magnetic_order": "none"}, "notes_on_the_results": {"notes": ["Part of La 5d lies far down, among the s bands, which pull its lower mark down to −8.5 eV, so that isn't given as a value.", "Within 1.5 eV of the Fermi level the density of states, per eV and atom and averaged over about 0.1 eV, is highest (1.03) at −0.45 eV. It stays above half of that from −1.08 to −0.23 eV. Within 1.5 eV of the Fermi level it is lowest (0.18) at +0.35 eV.", "The remaining notes are on the crystal's structure and ground state.", "Spin–orbit coupling takes the ground state's density of states at the Fermi level from 0.22 to 0.29 per eV per atom."]}, "run_times": {"this_property": ["Our DFT code, r²SCAN single point with density of states, 2 runs (6 atoms, 500 k-points, 2,592-point k-mesh for the density of states): 12 to 13 s each on 16 vCPUs (AMD EPYC).", "Of these, the runs added for the analysis of the shells (methods run: r²SCAN) used 3.5 vCPU-minutes.", "Of these, the runs added for the analysis of the Fermi level (methods run: r²SCAN) used 3.2 vCPU-minutes.", "A calculation may also rest on runs that weren't added for it."]}}